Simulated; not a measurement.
{"series": "A film of a tetragonal (P4mm) perovskite-type crystal (001), 16 cation planes thick, ending in BO₂ below and AO above, at the polar bulk's lattice, between Ir-ended IrAl(001) electrodes", "what_changes": "the film", "about": "These values are gathered from the members' own records, and the series may have further members that aren't given here. A pair of members is compared in the methods that have both. The methods disagree on it if two put it in opposite orders, each by more than any stated margin, and it's otherwise too close to tell if one is within that margin. Signs are counted likewise. A percentage is null where the mean size is within the margin. Agreement between methods doesn't show that they're right.", "quantities": [{"quantity": "the electron barrier at the top electrode, with the polarisation pointing towards it, with HSE06's band edges, in eV", "methods_and_checks": ["Each is a shorted, periodic stack at 0 K, relaxed in r²SCAN+rVV10 in VASP from one domain, with interfaces that the learned potential PET-MAD proposed. The other methods are single points on that structure. The electrodes are strained onto the film, by amounts and in cells that can differ between members. An alloy is one ordered arrangement. A stack with an electrode of pure Fe, Co or Ni has collinear spin, and any other has no spin, even if it's magnetic. A barrier is the distance from the Fermi level to the film's band edge, extrapolated to its outermost cations along the straight line of the electrostatic potential at its middle's atoms, whose slope is the field. In a polar (001) fluorite that line is fitted with a tail from each face, which falls to 31% a plane, so its field is the one that the middle would have without the faces' distortions. The values with HSE06's edges are r²SCAN+rVV10's, moved by HSE06's shift of the edge in the film's bulk, so for one bulk their changes are r²SCAN+rVV10's own. These ideal interfaces miss our marks against measured ones, which are rough, oxidised and full of defects. Our 52 barriers with HSE06's edges are a mean of 0.6 eV (28%) off, counting three that we couldn't calculate as wholly wrong, and their changes between electrodes 0.47 eV (94%), with 71% of signs right. In GaN the Fermi level always came out too near the valence band, by up to 1.2 eV. In our own tests, HSE06 in the whole stack differed from its edges alone by a mean of 0.15 eV, and by up to 0.7 (25%). An electrode twice as thick moved two stacks' barriers by up to 0.07 eV (3%), and Quantum ESPRESSO matched VASP's PBEsol barriers to a mean of 0.01 eV (under 1%). Faces of nearly the same energy can have very different barriers, and the search can miss a lower one. Between HfO₂, Hf₀.₅Zr₀.₅O₂ and ZrO₂ on one electrode, beyond the usual shift between those films, 30% of the barriers differed by over 0.25 eV (14% of their mean), and the worst by 2.5 eV, which can reverse the change on switching. So such a difference may come from the face that was found, and not from the film or electrode."]}, {"quantity": "the electron barrier at the top electrode, with the polarisation pointing towards it, in eV", "methods_and_checks": ["Each is a shorted, periodic stack at 0 K, relaxed in r²SCAN+rVV10 in VASP from one domain, with interfaces that the learned potential PET-MAD proposed. The other methods are single points on that structure. The electrodes are strained onto the film, by amounts and in cells that can differ between members. An alloy is one ordered arrangement. A stack with an electrode of pure Fe, Co or Ni has collinear spin, and any other has no spin, even if it's magnetic. A barrier is the distance from the Fermi level to the film's band edge, extrapolated to its outermost cations along the straight line of the electrostatic potential at its middle's atoms, whose slope is the field. In a polar (001) fluorite that line is fitted with a tail from each face, which falls to 31% a plane, so its field is the one that the middle would have without the faces' distortions. These ideal interfaces miss our marks against measured ones, which are rough, oxidised and full of defects. Our 52 barriers with HSE06's edges are a mean of 0.6 eV (28%) off, counting three that we couldn't calculate as wholly wrong, and their changes between electrodes 0.47 eV (94%), with 71% of signs right. In GaN the Fermi level always came out too near the valence band, by up to 1.2 eV. In our own tests, HSE06 in the whole stack differed from its edges alone by a mean of 0.15 eV, and by up to 0.7 (25%). An electrode twice as thick moved two stacks' barriers by up to 0.07 eV (3%), and Quantum ESPRESSO matched VASP's PBEsol barriers to a mean of 0.01 eV (under 1%). Faces of nearly the same energy can have very different barriers, and the search can miss a lower one. Between HfO₂, Hf₀.₅Zr₀.₅O₂ and ZrO₂ on one electrode, beyond the usual shift between those films, 30% of the barriers differed by over 0.25 eV (14% of their mean), and the worst by 2.5 eV, which can reverse the change on switching. So such a difference may come from the face that was found, and not from the film or electrode."]}, {"quantity": "the electron barrier at the top electrode, with the polarisation pointing away from it, with HSE06's band edges, in eV", "methods_and_checks": ["Each is a shorted, periodic stack at 0 K, relaxed in r²SCAN+rVV10 in VASP from one domain, with interfaces that the learned potential PET-MAD proposed. The other methods are single points on that structure. The electrodes are strained onto the film, by amounts and in cells that can differ between members. An alloy is one ordered arrangement. A stack with an electrode of pure Fe, Co or Ni has collinear spin, and any other has no spin, even if it's magnetic. A barrier is the distance from the Fermi level to the film's band edge, extrapolated to its outermost cations along the straight line of the electrostatic potential at its middle's atoms, whose slope is the field. In a polar (001) fluorite that line is fitted with a tail from each face, which falls to 31% a plane, so its field is the one that the middle would have without the faces' distortions. The values with HSE06's edges are r²SCAN+rVV10's, moved by HSE06's shift of the edge in the film's bulk, so for one bulk their changes are r²SCAN+rVV10's own. These ideal interfaces miss our marks against measured ones, which are rough, oxidised and full of defects. Our 52 barriers with HSE06's edges are a mean of 0.6 eV (28%) off, counting three that we couldn't calculate as wholly wrong, and their changes between electrodes 0.47 eV (94%), with 71% of signs right. In GaN the Fermi level always came out too near the valence band, by up to 1.2 eV. In our own tests, HSE06 in the whole stack differed from its edges alone by a mean of 0.15 eV, and by up to 0.7 (25%). An electrode twice as thick moved two stacks' barriers by up to 0.07 eV (3%), and Quantum ESPRESSO matched VASP's PBEsol barriers to a mean of 0.01 eV (under 1%). Faces of nearly the same energy can have very different barriers, and the search can miss a lower one. Between HfO₂, Hf₀.₅Zr₀.₅O₂ and ZrO₂ on one electrode, beyond the usual shift between those films, 30% of the barriers differed by over 0.25 eV (14% of their mean), and the worst by 2.5 eV, which can reverse the change on switching. So such a difference may come from the face that was found, and not from the film or electrode."]}, {"quantity": "the electron barrier at the top electrode, with the polarisation pointing away from it, in eV", "methods_and_checks": ["Each is a shorted, periodic stack at 0 K, relaxed in r²SCAN+rVV10 in VASP from one domain, with interfaces that the learned potential PET-MAD proposed. The other methods are single points on that structure. The electrodes are strained onto the film, by amounts and in cells that can differ between members. An alloy is one ordered arrangement. A stack with an electrode of pure Fe, Co or Ni has collinear spin, and any other has no spin, even if it's magnetic. A barrier is the distance from the Fermi level to the film's band edge, extrapolated to its outermost cations along the straight line of the electrostatic potential at its middle's atoms, whose slope is the field. In a polar (001) fluorite that line is fitted with a tail from each face, which falls to 31% a plane, so its field is the one that the middle would have without the faces' distortions. These ideal interfaces miss our marks against measured ones, which are rough, oxidised and full of defects. Our 52 barriers with HSE06's edges are a mean of 0.6 eV (28%) off, counting three that we couldn't calculate as wholly wrong, and their changes between electrodes 0.47 eV (94%), with 71% of signs right. In GaN the Fermi level always came out too near the valence band, by up to 1.2 eV. In our own tests, HSE06 in the whole stack differed from its edges alone by a mean of 0.15 eV, and by up to 0.7 (25%). An electrode twice as thick moved two stacks' barriers by up to 0.07 eV (3%), and Quantum ESPRESSO matched VASP's PBEsol barriers to a mean of 0.01 eV (under 1%). Faces of nearly the same energy can have very different barriers, and the search can miss a lower one. Between HfO₂, Hf₀.₅Zr₀.₅O₂ and ZrO₂ on one electrode, beyond the usual shift between those films, 30% of the barriers differed by over 0.25 eV (14% of their mean), and the worst by 2.5 eV, which can reverse the change on switching. So such a difference may come from the face that was found, and not from the film or electrode."], "members": [{"member": "BaTiO₃", "note": "Its cell has 16 Å², with an electrode strained by up to 6%. It has doubts on the k-mesh and a band edge that may pin a lower method. ", "r²SCAN+rVV10": -0.22, "PBEsol": -0.24, "LDA": -0.24, "RPBE": -0.22, "TASK": -0.2}, {"member": "PbTiO₃", "note": "Its cell has 15 Å², with an electrode strained by up to 8%. It has doubts on the k-mesh. ", "r²SCAN+rVV10": 0.67, "PBEsol": 0.57, "RPBE": 0.59, "TASK": 0.87}, {"member": "PbZr₀.₅Ti₀.₅O₃", "note": "Its cell has 32 Å², with an electrode strained by up to 6%. It has no rotation axis, so its faces can slide as they relax. It has doubts on the k-mesh. ", "r²SCAN+rVV10": 1.28, "PBEsol": 1.14, "LDA": 1.1, "RPBE": 1.17, "TASK": 1.53}]}, {"quantity": "the upward polarisation in the film's middle, as a share of the bulk's at the same strain, after relaxing from the upward state", "methods_and_checks": ["Each is a shorted, periodic stack at 0 K, relaxed in r²SCAN+rVV10 in VASP from one domain, with interfaces that the learned potential PET-MAD proposed. The other methods are single points on that structure. The electrodes are strained onto the film, by amounts and in cells that can differ between members. An alloy is one ordered arrangement. A stack with an electrode of pure Fe, Co or Ni has collinear spin, and any other has no spin, even if it's magnetic. The barriers' changes on switching also miss our mark. Eight are a mean of 0.7 eV (130%) from measured ones, which is worse than guessing no change. SrRuO₃'s screening length on BaTiO₃ is 2.1 and 3.4 times two measured ones. An electrode twice as thick moved two stacks' changes by 0.05 eV (14 and 10%). Faces of nearly the same energy can have very different barriers, and the search can miss a lower one. Between HfO₂, Hf₀.₅Zr₀.₅O₂ and ZrO₂ on one electrode, beyond the usual shift between those films, 30% of the barriers differed by over 0.25 eV (14% of their mean), and the worst by 2.5 eV, which can reverse the change on switching. So such a difference may come from the face that was found, and not from the film or electrode."], "members": [{"member": "BaTiO₃", "note": "Its cell has 16 Å², with an electrode strained by up to 6%. It has doubts on the k-mesh and a band edge that may pin a lower method. ", "r²SCAN+rVV10": 1.1}, {"member": "KNbO₃", "note": "Its cell has 16 Å², with an electrode strained by up to 6%. Polarised downwards: Its polarisation reversed. It has doubts on the k-mesh. "}, {"member": "PbTiO₃", "note": "Its cell has 15 Å², with an electrode strained by up to 8%. It has doubts on the k-mesh. ", "r²SCAN+rVV10": 1.0}, {"member": "PbZr₀.₅Ti₀.₅O₃", "note": "Its cell has 32 Å², with an electrode strained by up to 6%. It has no rotation axis, so its faces can slide as they relax. It has doubts on the k-mesh. ", "r²SCAN+rVV10": 1.0}]}, {"quantity": "the downward polarisation in the film's middle, as a share of the bulk's at the same strain, after relaxing from the downward state", "methods_and_checks": ["Each is a shorted, periodic stack at 0 K, relaxed in r²SCAN+rVV10 in VASP from one domain, with interfaces that the learned potential PET-MAD proposed. The other methods are single points on that structure. The electrodes are strained onto the film, by amounts and in cells that can differ between members. An alloy is one ordered arrangement. A stack with an electrode of pure Fe, Co or Ni has collinear spin, and any other has no spin, even if it's magnetic. The barriers' changes on switching also miss our mark. Eight are a mean of 0.7 eV (130%) from measured ones, which is worse than guessing no change. SrRuO₃'s screening length on BaTiO₃ is 2.1 and 3.4 times two measured ones. An electrode twice as thick moved two stacks' changes by 0.05 eV (14 and 10%). Faces of nearly the same energy can have very different barriers, and the search can miss a lower one. Between HfO₂, Hf₀.₅Zr₀.₅O₂ and ZrO₂ on one electrode, beyond the usual shift between those films, 30% of the barriers differed by over 0.25 eV (14% of their mean), and the worst by 2.5 eV, which can reverse the change on switching. So such a difference may come from the face that was found, and not from the film or electrode."], "members": [{"member": "BaTiO₃", "note": "Its cell has 16 Å², with an electrode strained by up to 6%. It has doubts on the k-mesh and a band edge that may pin a lower method. ", "r²SCAN+rVV10": 0.95}, {"member": "KNbO₃", "note": "Its cell has 16 Å², with an electrode strained by up to 6%. Polarised downwards: Its polarisation reversed. It has doubts on the k-mesh. ", "r²SCAN+rVV10": -0.89}, {"member": "PbTiO₃", "note": "Its cell has 15 Å², with an electrode strained by up to 8%. It has doubts on the k-mesh. "}, {"member": "PbZr₀.₅Ti₀.₅O₃", "note": "Its cell has 32 Å², with an electrode strained by up to 6%. It has no rotation axis, so its faces can slide as they relax. It has doubts on the k-mesh. "}]}, {"quantity": "the top electrode's electron barrier with the polarisation pointing away from it, less that with it pointing towards it, in eV", "methods_and_checks": ["Each is a shorted, periodic stack at 0 K, relaxed in r²SCAN+rVV10 in VASP from one domain, with interfaces that the learned potential PET-MAD proposed. The other methods are single points on that structure. The electrodes are strained onto the film, by amounts and in cells that can differ between members. An alloy is one ordered arrangement. A stack with an electrode of pure Fe, Co or Ni has collinear spin, and any other has no spin, even if it's magnetic. A barrier is the distance from the Fermi level to the film's band edge, extrapolated to its outermost cations along the straight line of the electrostatic potential at its middle's atoms, whose slope is the field. In a polar (001) fluorite that line is fitted with a tail from each face, which falls to 31% a plane, so its field is the one that the middle would have without the faces' distortions. A cubic electrode on a perovskite starts from one registry in both polarities, and otherwise each polarity has its own lowest interfaces. A change in their bonding can outweigh the imperfect screening, and reverse the sign. The barriers' changes on switching also miss our mark. Eight are a mean of 0.7 eV (130%) from measured ones, which is worse than guessing no change. SrRuO₃'s screening length on BaTiO₃ is 2.1 and 3.4 times two measured ones. An electrode twice as thick moved two stacks' changes by 0.05 eV (14 and 10%). Faces of nearly the same energy can have very different barriers, and the search can miss a lower one. Between HfO₂, Hf₀.₅Zr₀.₅O₂ and ZrO₂ on one electrode, beyond the usual shift between those films, 30% of the barriers differed by over 0.25 eV (14% of their mean), and the worst by 2.5 eV, which can reverse the change on switching. So such a difference may come from the face that was found, and not from the film or electrode."]}, {"quantity": "the top electrode's effective screening length, in Å", "methods_and_checks": ["Each is a shorted, periodic stack at 0 K, relaxed in r²SCAN+rVV10 in VASP from one domain, with interfaces that the learned potential PET-MAD proposed. The other methods are single points on that structure. The electrodes are strained onto the film, by amounts and in cells that can differ between members. An alloy is one ordered arrangement. A stack with an electrode of pure Fe, Co or Ni has collinear spin, and any other has no spin, even if it's magnetic. A barrier is the distance from the Fermi level to the film's band edge, extrapolated to its outermost cations along the straight line of the electrostatic potential at its middle's atoms, whose slope is the field. In a polar (001) fluorite that line is fitted with a tail from each face, which falls to 31% a plane, so its field is the one that the middle would have without the faces' distortions. The effective screening length is ε₀ times the barrier's change on switching, over the displacement field's. A cubic electrode on a perovskite starts from one registry in both polarities, and otherwise each polarity has its own lowest interfaces. A change in their bonding can outweigh the imperfect screening, and reverse the sign. The barriers' changes on switching also miss our mark. Eight are a mean of 0.7 eV (130%) from measured ones, which is worse than guessing no change. SrRuO₃'s screening length on BaTiO₃ is 2.1 and 3.4 times two measured ones. An electrode twice as thick moved two stacks' changes by 0.05 eV (14 and 10%). Faces of nearly the same energy can have very different barriers, and the search can miss a lower one. Between HfO₂, Hf₀.₅Zr₀.₅O₂ and ZrO₂ on one electrode, beyond the usual shift between those films, 30% of the barriers differed by over 0.25 eV (14% of their mean), and the worst by 2.5 eV, which can reverse the change on switching. So such a difference may come from the face that was found, and not from the film or electrode."]}, {"quantity": "the built-in voltage, as the top's electron barrier less the bottom's at no displacement field, in V", "methods_and_checks": ["Each is a shorted, periodic stack at 0 K, relaxed in r²SCAN+rVV10 in VASP from one domain, with interfaces that the learned potential PET-MAD proposed. The other methods are single points on that structure. The electrodes are strained onto the film, by amounts and in cells that can differ between members. An alloy is one ordered arrangement. A stack with an electrode of pure Fe, Co or Ni has collinear spin, and any other has no spin, even if it's magnetic. A barrier is the distance from the Fermi level to the film's band edge, extrapolated to its outermost cations along the straight line of the electrostatic potential at its middle's atoms, whose slope is the field. In a polar (001) fluorite that line is fitted with a tail from each face, which falls to 31% a plane, so its field is the one that the middle would have without the faces' distortions. The four built-in voltages that we checked against measurements were a mean of 1.3 V (about 190%) off, and two had the wrong sign. Faces of nearly the same energy can have very different barriers, and the search can miss a lower one. Between HfO₂, Hf₀.₅Zr₀.₅O₂ and ZrO₂ on one electrode, beyond the usual shift between those films, 30% of the barriers differed by over 0.25 eV (14% of their mean), and the worst by 2.5 eV, which can reverse the change on switching. So such a difference may come from the face that was found, and not from the film or electrode."]}, {"quantity": "the energy polarised upwards less downwards, in J/m²", "methods_and_checks": ["Each is a shorted, periodic stack at 0 K, relaxed in r²SCAN+rVV10 in VASP from one domain, with interfaces that the learned potential PET-MAD proposed. The other methods are single points on that structure. The electrodes are strained onto the film, by amounts and in cells that can differ between members. An alloy is one ordered arrangement. A stack with an electrode of pure Fe, Co or Ni has collinear spin, and any other has no spin, even if it's magnetic. These energies have no measured values to be checked against. Faces of nearly the same energy can have very different barriers, and the search can miss a lower one. Between HfO₂, Hf₀.₅Zr₀.₅O₂ and ZrO₂ on one electrode, beyond the usual shift between those films, 30% of the barriers differed by over 0.25 eV (14% of their mean), and the worst by 2.5 eV, which can reverse the change on switching. So such a difference may come from the face that was found, and not from the film or electrode."]}]}